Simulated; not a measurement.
{"material": "amorphous P₀.₈Hf₀.₂O₂.₄ on InSb", "family": "amorphous insulators on silicon, germanium and other cubic channels", "design": {"channel": "InSb", "host": "P", "guest": "Hf", "share": 0.2, "nitrogen": 0}, "what": "one periodic stack of amorphous P₀.₈Hf₀.₂O₂.₄ and InSb(001), with two interfaces", "formula": "Hf11In48O144P44Sb40", "method": "A stack is periodic, with two abrupt interfaces on InSb(001), and has no native oxide, interlayer, hydrogen or fixed charge. Both of the channel's faces end in In. The insulator has just enough extra anions to take the electrons of the faces' cut bonds. The insulator was melted and quenched between the faces by the learned potential PET-MAD, with every mass set to 25 u, under restraints that keep the channel whole, its back bonds free of anions, the anions apart and the film unpolarised. Then r²SCAN relaxed it for up to about eight steps at one k-point, with the channel's inner planes held, and lined up the two sides by the potentials at their atoms. The insulator's edges are medians over 6 cells of the glass alone, which PET-MAD quenched and r²SCAN relaxed. They are from PBE0 with 1/ε∞ of exact exchange, in one snapshot of PET-MAD's zero-point and 300 K vibrations. The channel's edges are HSE06's at r²SCAN's lattice, with the valence edge raised as spin–orbit coupling raises r²SCAN's. The code is our DFT code, but for the channel's lattice and spin–orbit shift and the glass's ε∞, which are VASP's.", "check_against_measurements": {"summary": "This method failed its check, against internal photoemission from one group on 12 channels and photoemission from seven groups on silicon. Between channels, a change in the insulator's conduction edge over the channel's valence edge was 0.68 eV off (root mean square), where 0.5 was allowed and predicting no change gives 0.70. A change of insulator was 0.69 eV off for electrons, against 0.64, and 0.87 for holes, against 0.92. Without silica, both were about twice as far off as predicting no change. Against internal photoemission, the conduction edges of insulators other than silica lay 0.5 eV too low on silicon, on average, and 0.5 eV too high on germanium. Barriers for holes were 0.7 eV too high on average, and Al₂O₃'s and HfO₂'s on silicon 0.9 to 2.3 eV too high. Nine of the alloy channels weren't compared, SiGe among them. The channel's gap, which the barrier for electrons subtracts, is unchecked, as are the density, the permittivity and the bonds.", "properties": {}}, "caveats": ["The potential feels no long-range field, and it sets where the ions near the interface end up, and so the interface's dipole. Melting eight pairs again in r²SCAN moved their mean barriers by up to 0.7 eV, and the standard errors leave that out.", "A stack has a gap if r²SCAN gives it over 0.3 eV at its one k-point. The others are averaged in, and the mean is unsound if they are the majority.", "By our own rule, a cell is partly crystallised if its cations' strongest Bragg peak is over half a perfect crystal's. Glassy ones have 0.15 to 0.4 of it, and some lie between.", "The hybrid's gaps of these glasses can miss those of real films by about 2 eV either way. Silica's is 9.9 eV against a measured 8.9 (Afanas'ev and Stesmans, 2000)."], "caution": "Some of these results are doubtful; see the notes after them.", "this_stack": {"electron_barrier_ev": null, "hole_barrier_ev": null, "r2scan_gap_at_one_k_point_ev": 0.04}, "mean_of_all_stacks": {"electron_barrier_ev": null, "hole_barrier_ev": null, "percent_with_a_gap": 0.0}, "partly_crystallised": false, "strongest_bragg_peak_of_the_cations": 0.167, "mean_atom_of_the_channel_faces": {"bonds_to_insulator_anions": 2.812, "bonds_to_insulator_cations": 0.188, "bonds_along_the_face": 0.0, "share_with_under_four_bonds": 0.0}, "largest_force_left_ev_angstrom": 0.129, "quench_ps": 14.1, "structure_from_learned_potential": {"lattice_angstrom": [[13.113, 0.0, 0.0], [0.0, 13.113, 0.0], [0.0, 0.0, 39.726]], "sites_fractional": [["In", 0.0481, 0.9972, 0.3957], ["In", 0.1797, 0.231, 0.4319], ["In", 0.0255, 0.5486, 0.4091], ["In", 0.2392, 0.7451, 0.4185], ["In", 0.4746, 0.0269, 0.4017], ["In", 0.7592, 0.2186, 0.4061], ["In", 0.5339, 0.5357, 0.4097], ["In", 0.7473, 0.7443, 0.4085], ["Sb", 0.1226, 0.3715, 0.3791], ["Sb", 0.3551, 0.17, 0.3699], ["Sb", 0.1582, 0.8588, 0.3602], ["Sb", 0.3836, 0.6406, 0.3732], ["Sb", 0.633, 0.3724, 0.3718], ["Sb", 0.8887, 0.1113, 0.3626], ["Sb", 0.6146, 0.8796, 0.3722], ["Sb", 0.873, 0.6283, 0.3668], ["In", 0.0064, 0.258, 0.3299], ["In", 0.2667, 0.0172, 0.3291], ["In", 0.0029, 0.753, 0.3285], ["In", 0.2577, 0.505, 0.3353], ["In", 0.5048, 0.2579, 0.3293], ["In", 0.7436, 0.9919, 0.3291], ["In", 0.5018, 0.753, 0.3291], ["In", 0.748, 0.4964, 0.3293], ["Sb", 0.125, 0.125, 0.2888], ["Sb", 0.375, 0.375, 0.2888], ["Sb", 0.125, 0.625, 0.2888], ["Sb", 0.375, 0.875, 0.2888], ["Sb", 0.625, 0.125, 0.2888], ["Sb", 0.875, 0.375, 0.2888], ["Sb", 0.625, 0.625, 0.2888], ["Sb", 0.875, 0.875, 0.2888], ["In", 0.0, 0.0, 0.2476], ["In", 0.25, 0.25, 0.2476], ["In", 0.0, 0.5, 0.2476], ["In", 0.25, 0.75, 0.2476], ["In", 0.5, 0.0, 0.2476], ["In", 0.75, 0.25, 0.2476], ["In", 0.5, 0.5, 0.2476], ["In", 0.75, 0.75, 0.2476], ["Sb", 0.125, 0.375, 0.2063], ["Sb", 0.375, 0.125, 0.2063], ["Sb", 0.125, 0.875, 0.2063], ["Sb", 0.375, 0.625, 0.2063], ["Sb", 0.625, 0.375, 0.2063], ["Sb", 0.875, 0.125, 0.2063], ["Sb", 0.625, 0.875, 0.2063], ["Sb", 0.875, 0.625, 0.2063], ["In", 0.0, 0.25, 0.165], ["In", 0.25, 0.0, 0.165], ["In", 0.0, 0.75, 0.165], ["In", 0.25, 0.5, 0.165], ["In", 0.5, 0.25, 0.165], ["In", 0.75, 0.0, 0.165], ["In", 0.5, 0.75, 0.165], ["In", 0.75, 0.5, 0.165], ["Sb", 0.125, 0.125, 0.1238], ["Sb", 0.375, 0.375, 0.1238], ["Sb", 0.125, 0.625, 0.1238], ["Sb", 0.375, 0.875, 0.1238], ["Sb", 0.625, 0.125, 0.1238], ["Sb", 0.875, 0.375, 0.1238], ["Sb", 0.625, 0.625, 0.1238], ["Sb", 0.875, 0.875, 0.1238], ["In", 0.9985, 0.0035, 0.0823], ["In", 0.2505, 0.2467, 0.0813], ["In", 0.0073, 0.4915, 0.0828], ["In", 0.2718, 0.7304, 0.084], ["In", 0.508, 0.9899, 0.0778], ["In", 0.7595, 0.2403, 0.0817], ["In", 0.5074, 0.4955, 0.0809], ["In", 0.7481, 0.7505, 0.0831], ["Sb", 0.1404, 0.384, 0.0409], ["Sb", 0.3783, 0.1263, 0.0398], ["Sb", 0.1464, 0.877, 0.0534], ["Sb", 0.4093, 0.6389, 0.0391], ["Sb", 0.6402, 0.3688, 0.0414], ["Sb", 0.8936, 0.1343, 0.0364], ["Sb", 0.6446, 0.8676, 0.0359], ["Sb", 0.8795, 0.6231, 0.0478], ["In", 0.0117, 0.2804, 0.9925], ["In", 0.2432, 0.9898, 0.0032], ["In", 0.0336, 0.7389, 0.0159], ["In", 0.2987, 0.4966, 0.0016], ["In", 0.48, 0.2852, 0.0002], ["In", 0.7578, 0.025, 0.9945], ["In", 0.5757, 0.7245, 0.9811], ["In", 0.7769, 0.4965, 0.0008], ["O", 0.5545, 0.9669, 0.7091], ["O", 0.7867, 0.0398, 0.8971], ["O", 0.5165, 0.8594, 0.9616], ["P", 0.2343, 0.753, 0.8615], ["O", 0.7554, 0.6468, 0.5278], ["O", 0.4221, 0.1175, 0.882], ["O", 0.5766, 0.4548, 0.9315], ["P", 0.2832, 0.0305, 0.5782], ["O", 0.5964, 0.0684, 0.9913], ["O", 0.4046, 0.7012, 0.7731], ["O", 0.6103, 0.2796, 0.5519], ["O", 0.3824, 0.5807, 0.5094], ["P", 0.776, 0.3677, 0.4762], ["P", 0.802, 0.6803, 0.9438], ["O", 0.6406, 0.9345, 0.4595], ["O", 0.6441, 0.9719, 0.6519], ["O", 0.3865, 0.8318, 0.6062], ["P", 0.4248, 0.2231, 0.8676], ["O", 0.0601, 0.5737, 0.9978], ["Hf", 0.807, 0.0456, 0.5182], ["O", 0.9302, 0.9419, 0.6296], ["P", 0.2783, 0.5982, 0.4867], ["O", 0.0955, 0.1538, 0.9134], ["O", 0.8248, 0.9296, 0.9585], ["P", 0.9154, 0.86, 0.9621], ["O", 0.5291, 0.1101, 0.5375], ["O", 0.5705, 0.5295, 0.5193], ["O", 0.7024, 0.3918, 0.8584], ["O", 0.1605, 0.7397, 0.8912], ["O", 0.003, 0.5954, 0.87], ["O", 0.8941, 0.395, 0.9783], ["O", 0.8718, 0.7462, 0.9701], ["O", 0.8481, 0.8673, 0.4222], ["O", 0.1495, 0.0647, 0.9672], ["P", 0.3412, 0.7043, 0.7381], ["O", 0.6949, 0.1048, 0.4827], ["O", 0.9057, 0.2949, 0.8658], ["P", 0.5551, 0.9131, 0.677], ["P", 0.6562, 0.9373, 0.6152], ["O", 0.5068, 0.9095, 0.504], ["P", 0.8866, 0.3664, 0.9397], ["Hf", 0.8379, 0.389, 0.8363], ["O", 0.8993, 0.0681, 0.6787], ["O", 0.1355, 0.3184, 0.9547], ["P", 0.3254, 0.235, 0.5488], ["P", 0.9275, 0.6876, 0.4745], ["O", 0.3499, 0.1778, 0.5157], ["O", 0.6615, 0.6273, 0.4308], ["Hf", 0.1538, 0.8736, 0.7573], ["O", 0.9937, 0.1204, 0.6264], ["O", 0.2285, 0.9684, 0.788], ["P", 0.7293, 0.1081, 0.9189], ["O", 0.0571, 0.2396, 0.4666], ["P", 0.9673, 0.0315, 0.6506], ["O", 0.1533, 0.3255, 0.7978], ["O", 0.7877, 0.5487, 0.6108], ["P", 0.0031, 0.2453, 0.6395], ["O", 0.612, 0.0574, 0.9272], ["O", 0.0697, 0.9914, 0.6686], ["Hf", 0.6449, 0.3481, 0.9], ["P", 0.6293, 0.0572, 0.4563], ["O", 0.4046, 0.8989, 0.9129], ["O", 0.1985, 0.9728, 0.7173], ["O", 0.3027, 0.3689, 0.9256], ["O", 0.9128, 0.1461, 0.496], ["O", 0.315, 0.2713, 0.8719], ["P", 0.4851, 0.7897, 0.7606], ["O", 0.9889, 0.454, 0.8268], ["O", 0.9951, 0.9724, 0.4434], ["O", 0.9916, 0.6463, 0.8103], ["P", 0.2582, 0.9745, 0.4413], ["O", 0.3118, 0.6715, 0.4593], ["O", 0.8596, 0.1808, 0.7483], ["O", 0.8831, 0.9728, 0.5519], ["O", 0.6956, 0.7245, 0.9462], ["O", 0.6612, 0.0886, 0.4206], ["P", 0.6161, 0.8808, 0.4965], ["O", 0.3069, 0.3191, 0.9851], ["O", 0.4155, 0.7984, 0.7268], ["O", 0.5046, 0.2931, 0.8819], ["O", 0.2709, 0.4855, 0.4682], ["P", 0.2742, 0.3816, 0.8853], ["O", 0.8997, 0.264, 0.6583], ["O", 0.1889, 0.6173, 0.507], ["O", 0.2693, 0.3298, 0.5455], ["O", 0.4344, 0.2521, 0.5665], ["O", 0.1936, 0.8789, 0.4461], ["O", 0.2368, 0.7568, 0.7462], ["O", 0.161, 0.7222, 0.8283], ["O", 0.2994, 0.2997, 0.4592], ["O", 0.9692, 0.3222, 0.7399], ["O", 0.8676, 0.7514, 0.5675], ["Hf", 0.0099, 0.7205, 0.9007], ["P", 0.3518, 0.4014, 0.4582], ["O", 0.4859, 0.2344, 0.767], ["O", 0.835, 0.3329, 0.7885], ["O", 0.7636, 0.1343, 0.9548], ["P", 0.7273, 0.2822, 0.5437], ["O", 0.2653, 0.0724, 0.8401], ["O", 0.7668, 0.1734, 0.5447], ["O", 0.406, 0.4248, 0.4259], ["O", 0.7751, 0.3729, 0.9299], ["P", 0.0887, 0.9992, 0.7084], ["O", 0.0553, 0.6224, 0.9363], ["O", 0.2726, 0.1518, 0.5727], ["O", 0.3333, 0.1276, 0.7842], ["O", 0.8925, 0.3338, 0.4792], ["Hf", 0.9497, 0.2058, 0.7039], ["Hf", 0.6756, 0.6172, 0.4827], ["O", 0.2688, 0.1882, 0.94], ["O", 0.7104, 0.8339, 0.6103], ["O", 0.6911, 0.9265, 0.521], ["O", 0.4441, 0.0363, 0.9544], ["O", 0.9026, 0.5622, 0.5586], ["P", 0.9566, 0.5604, 0.8373], ["O", 0.9781, 0.8806, 0.9935], ["P", 0.538, 0.1887, 0.5666], ["O", 0.5223, 0.2089, 0.9552], ["O", 0.1864, 0.0637, 0.4263], ["O", 0.4557, 0.8877, 0.7817], ["O", 0.5716, 0.1538, 0.5993], ["O", 0.4478, 0.9425, 0.841], ["P", 0.8583, 0.6615, 0.5441], ["O", 0.9726, 0.7947, 0.4641], ["P", 0.1228, 0.6158, 0.9679], ["O", 0.0719, 0.232, 0.6709], ["O", 0.6933, 0.2069, 0.9013], ["O", 0.2364, 0.0244, 0.9115], ["O", 0.342, 0.944, 0.4157], ["O", 0.9792, 0.8485, 0.9302], ["O", 0.0313, 0.9133, 0.7272], ["O", 0.4363, 0.4106, 0.4884], ["O", 0.3775, 0.0266, 0.604], ["O", 0.5128, 0.0745, 0.4587], ["Hf", 0.0304, 0.2859, 0.8932], ["O", 0.8515, 0.9375, 0.4818], ["O", 0.3287, 0.8967, 0.9716], ["O", 0.1446, 0.1321, 0.7952], ["Hf", 0.34, 0.9766, 0.8743], ["P", 0.5354, 0.5142, 0.9618], ["P", 0.9428, 0.2216, 0.469], ["P", 0.8711, 0.4922, 0.5953], ["O", 0.8979, 0.1956, 0.4348], ["O", 0.8122, 0.5721, 0.9562], ["O", 0.4566, 0.4427, 0.98], ["O", 0.3276, 0.4671, 0.8708], ["O", 0.159, 0.3705, 0.885], ["Hf", 0.8438, 0.8933, 0.5906], ["O", 0.7318, 0.0056, 0.5962], ["O", 0.3282, 0.6949, 0.8594], ["P", 0.0967, 0.2389, 0.8108], ["P", 0.1807, 0.1018, 0.9322], ["O", 0.9379, 0.2571, 0.9403], ["P", 0.4351, 0.9254, 0.6167], ["O", 0.9958, 0.7929, 0.8519], ["O", 0.1402, 0.6429, 0.399], ["O", 0.2167, 0.5481, 0.9608], ["O", 0.7155, 0.3079, 0.5034], ["O", 0.4389, 0.2197, 0.8283], ["O", 0.0834, 0.2179, 0.8479], ["P", 0.2491, 0.3007, 0.9525], ["O", 0.6271, 0.7674, 0.489], ["O", 0.1516, 0.7256, 0.9788], ["O", 0.1879, 0.9858, 0.5893], ["P", 0.9119, 0.8981, 0.4526], ["O", 0.9376, 0.6852, 0.5136], ["O", 0.8151, 0.6889, 0.4643], ["O", 0.0309, 0.3044, 0.61], ["O", 0.5921, 0.764, 0.7595], ["O", 0.8523, 0.6948, 0.9099], ["O", 0.3335, 0.6143, 0.7173], ["P", 0.4492, 0.1645, 0.7923], ["P", 0.5272, 0.9441, 0.8118], ["O", 0.4852, 0.6163, 0.9538], ["P", 0.4789, 0.5218, 0.4971], ["O", 0.3068, 0.0172, 0.4728], ["O", 0.7852, 0.3651, 0.5593], ["O", 0.5475, 0.9362, 0.5986], ["O", 0.3323, 0.9897, 0.5451], ["O", 0.7332, 0.3349, 0.4427], ["P", 0.5488, 0.0955, 0.9577], ["Hf", 0.4184, 0.0422, 0.5086], ["O", 0.9846, 0.2214, 0.795], ["O", 0.4554, 0.9548, 0.6539], ["O", 0.0564, 0.1038, 0.7206], ["O", 0.5112, 0.0659, 0.798], ["O", 0.5192, 0.5684, 0.464], ["O", 0.8399, 0.5506, 0.8378], ["P", 0.244, 0.0733, 0.8033], ["O", 0.9598, 0.4206, 0.9159], ["O", 0.6219, 0.5445, 0.9869], ["P", 0.909, 0.2681, 0.7679], ["O", 0.7648, 0.4816, 0.481], ["P", 0.047, 0.7497, 0.8213], ["P", 0.4225, 0.9142, 0.9502], ["O", 0.5668, 0.8039, 0.6699], ["O", 0.2453, 0.8704, 0.857], ["O", 0.9882, 0.6037, 0.4587], ["O", 0.0464, 0.816, 0.79]]}, "structure_after_r2scan": {"lattice_angstrom": [[13.113, 0.0, 0.0], [0.0, 13.113, 0.0], [0.0, 0.0, 39.726]], "sites_fractional": [["In", 0.0459, 0.0041, 0.403], ["In", 0.1571, 0.2415, 0.4395], ["In", 0.0201, 0.5494, 0.4123], ["In", 0.2282, 0.7564, 0.4206], ["In", 0.4806, 0.0253, 0.3958], ["In", 0.7396, 0.2153, 0.4131], ["In", 0.522, 0.5311, 0.4133], ["In", 0.7384, 0.7362, 0.4125], ["Sb", 0.1133, 0.3706, 0.3818], ["Sb", 0.3549, 0.1718, 0.3695], ["Sb", 0.1496, 0.87, 0.3622], ["Sb", 0.3739, 0.6382, 0.3748], ["Sb", 0.6285, 0.3741, 0.374], ["Sb", 0.8795, 0.111, 0.3692], ["Sb", 0.6142, 0.8718, 0.372], ["Sb", 0.8685, 0.6282, 0.3688], ["In", 0.9985, 0.2516, 0.3322], ["In", 0.2686, 0.0187, 0.3289], ["In", 0.0005, 0.7508, 0.3301], ["In", 0.2524, 0.4997, 0.3359], ["In", 0.5056, 0.2583, 0.3295], ["In", 0.7447, 0.9909, 0.3303], ["In", 0.496, 0.7472, 0.3296], ["In", 0.7467, 0.4948, 0.3304], ["Sb", 0.125, 0.125, 0.2888], ["Sb", 0.375, 0.375, 0.2888], ["Sb", 0.125, 0.625, 0.2888], ["Sb", 0.375, 0.875, 0.2888], ["Sb", 0.625, 0.125, 0.2888], ["Sb", 0.875, 0.375, 0.2888], ["Sb", 0.625, 0.625, 0.2888], ["Sb", 0.875, 0.875, 0.2888], ["In", 0.0, 0.0, 0.2476], ["In", 0.25, 0.25, 0.2476], ["In", 0.0, 0.5, 0.2476], ["In", 0.25, 0.75, 0.2476], ["In", 0.5, 0.0, 0.2476], ["In", 0.75, 0.25, 0.2476], ["In", 0.5, 0.5, 0.2476], ["In", 0.75, 0.75, 0.2476], ["Sb", 0.125, 0.375, 0.2063], ["Sb", 0.375, 0.125, 0.2063], ["Sb", 0.125, 0.875, 0.2063], ["Sb", 0.375, 0.625, 0.2063], ["Sb", 0.625, 0.375, 0.2063], ["Sb", 0.875, 0.125, 0.2063], ["Sb", 0.625, 0.875, 0.2063], ["Sb", 0.875, 0.625, 0.2063], ["In", 0.0, 0.25, 0.165], ["In", 0.25, 0.0, 0.165], ["In", 0.0, 0.75, 0.165], ["In", 0.25, 0.5, 0.165], ["In", 0.5, 0.25, 0.165], ["In", 0.75, 0.0, 0.165], ["In", 0.5, 0.75, 0.165], ["In", 0.75, 0.5, 0.165], ["Sb", 0.125, 0.125, 0.1238], ["Sb", 0.375, 0.375, 0.1238], ["Sb", 0.125, 0.625, 0.1238], ["Sb", 0.375, 0.875, 0.1238], ["Sb", 0.625, 0.125, 0.1238], ["Sb", 0.875, 0.375, 0.1238], ["Sb", 0.625, 0.625, 0.1238], ["Sb", 0.875, 0.875, 0.1238], ["In", 0.9896, 0.0103, 0.0829], ["In", 0.2457, 0.2512, 0.0823], ["In", 0.9997, 0.499, 0.0829], ["In", 0.2648, 0.7384, 0.0846], ["In", 0.5027, 0.994, 0.0779], ["In", 0.7538, 0.2449, 0.0813], ["In", 0.5049, 0.4986, 0.0808], ["In", 0.7411, 0.7573, 0.0829], ["Sb", 0.127, 0.3821, 0.041], ["Sb", 0.364, 0.1252, 0.0399], ["Sb", 0.1353, 0.8824, 0.0538], ["Sb", 0.3995, 0.6432, 0.0402], ["Sb", 0.6257, 0.3647, 0.0402], ["Sb", 0.8802, 0.1325, 0.0353], ["Sb", 0.6311, 0.8672, 0.0343], ["Sb", 0.862, 0.6192, 0.0465], ["In", 0.9938, 0.2776, 0.9917], ["In", 0.2183, 0.0004, 0.0026], ["In", 0.0191, 0.7406, 0.0198], ["In", 0.2801, 0.4996, 0.0045], ["In", 0.4561, 0.2848, 0.0001], ["In", 0.7421, 0.0284, 0.9915], ["In", 0.5523, 0.7242, 0.9791], ["In", 0.7545, 0.4927, 0.999], ["O", 0.5397, 0.9462, 0.7126], ["O", 0.7437, 0.0209, 0.8927], ["O", 0.4894, 0.8643, 0.9658], ["P", 0.2251, 0.7407, 0.8725], ["O", 0.7343, 0.6434, 0.5307], ["O", 0.3849, 0.1206, 0.8853], ["O", 0.5483, 0.4479, 0.9353], ["P", 0.2624, 0.0329, 0.5849], ["O", 0.5811, 0.0738, 0.9914], ["O", 0.3858, 0.6978, 0.7806], ["O", 0.6034, 0.2718, 0.5669], ["O", 0.358, 0.5875, 0.5109], ["P", 0.7421, 0.3606, 0.4837], ["P", 0.7728, 0.6754, 0.9418], ["O", 0.6074, 0.9419, 0.4628], ["O", 0.6211, 0.9499, 0.6546], ["O", 0.3548, 0.8224, 0.6112], ["P", 0.391, 0.2229, 0.8685], ["O", 0.0558, 0.5726, 0.0047], ["Hf", 0.7967, 0.0381, 0.5203], ["O", 0.8952, 0.9088, 0.6343], ["P", 0.2626, 0.6052, 0.4848], ["O", 0.0657, 0.1563, 0.913], ["O", 0.8035, 0.9236, 0.958], ["P", 0.8885, 0.8484, 0.9638], ["O", 0.5139, 0.1079, 0.5498], ["O", 0.5448, 0.54, 0.5246], ["O", 0.6745, 0.3928, 0.8654], ["O", 0.1425, 0.7317, 0.8999], ["O", 0.9894, 0.5713, 0.8794], ["O", 0.8744, 0.3933, 0.9783], ["O", 0.8363, 0.7384, 0.9703], ["O", 0.8371, 0.8599, 0.4263], ["O", 0.1198, 0.0761, 0.9683], ["P", 0.3343, 0.6906, 0.7432], ["O", 0.7041, 0.101, 0.4793], ["O", 0.8584, 0.2653, 0.8671], ["P", 0.5371, 0.894, 0.6799], ["P", 0.6291, 0.9223, 0.6166], ["O", 0.4846, 0.9107, 0.5103], ["P", 0.8538, 0.354, 0.9411], ["Hf", 0.8039, 0.376, 0.8411], ["O", 0.8463, 0.0301, 0.6828], ["O", 0.1155, 0.3231, 0.9582], ["P", 0.3153, 0.2408, 0.5603], ["P", 0.9102, 0.6746, 0.4778], ["O", 0.34, 0.1882, 0.5264], ["O", 0.6446, 0.6248, 0.4341], ["Hf", 0.1347, 0.8529, 0.7598], ["O", 0.9444, 0.0906, 0.6319], ["O", 0.1967, 0.9517, 0.7923], ["P", 0.697, 0.0957, 0.9147], ["O", 0.0345, 0.2566, 0.4734], ["P", 0.9221, 0.0006, 0.6561], ["O", 0.1021, 0.307, 0.7922], ["O", 0.7356, 0.521, 0.6081], ["P", 0.9443, 0.2144, 0.6456], ["O", 0.5811, 0.0508, 0.9275], ["O", 0.0238, 0.9672, 0.6758], ["Hf", 0.6114, 0.3365, 0.904], ["P", 0.608, 0.0653, 0.4624], ["O", 0.3859, 0.9092, 0.915], ["O", 0.1543, 0.9707, 0.7236], ["O", 0.2773, 0.3711, 0.9256], ["O", 0.9014, 0.1428, 0.4999], ["O", 0.2833, 0.2749, 0.871], ["P", 0.4707, 0.781, 0.7682], ["O", 0.9723, 0.4127, 0.8442], ["O", 0.9884, 0.9581, 0.4482], ["O", 0.0112, 0.5954, 0.8184], ["P", 0.2598, 0.9915, 0.4458], ["O", 0.3056, 0.6796, 0.4593], ["O", 0.7976, 0.1617, 0.7551], ["O", 0.8622, 0.9634, 0.5561], ["O", 0.666, 0.7201, 0.9426], ["O", 0.6143, 0.0956, 0.4245], ["P", 0.5918, 0.8842, 0.4994], ["O", 0.2904, 0.3112, 0.9845], ["O", 0.4175, 0.7756, 0.7313], ["O", 0.4721, 0.293, 0.8822], ["O", 0.263, 0.4931, 0.4656], ["P", 0.2395, 0.3823, 0.8859], ["O", 0.8371, 0.2267, 0.6628], ["O", 0.1654, 0.6221, 0.5011], ["O", 0.2601, 0.3362, 0.5589], ["O", 0.424, 0.2531, 0.5786], ["O", 0.1979, 0.8929, 0.4479], ["O", 0.2327, 0.7529, 0.7451], ["O", 0.1669, 0.6903, 0.8388], ["O", 0.284, 0.3036, 0.4643], ["O", 0.9142, 0.2951, 0.7416], ["O", 0.8491, 0.7393, 0.5705], ["Hf", 0.9912, 0.7076, 0.9043], ["P", 0.3414, 0.4023, 0.4613], ["O", 0.4303, 0.2392, 0.7673], ["O", 0.797, 0.321, 0.7936], ["O", 0.7424, 0.124, 0.9492], ["P", 0.7119, 0.2701, 0.551], ["O", 0.2218, 0.0642, 0.8432], ["O", 0.745, 0.1598, 0.5474], ["O", 0.404, 0.4142, 0.4299], ["O", 0.7381, 0.3505, 0.9373], ["P", 0.0406, 0.9768, 0.7156], ["O", 0.0275, 0.6145, 0.9434], ["O", 0.2607, 0.1547, 0.5827], ["O", 0.2926, 0.1172, 0.7874], ["O", 0.8594, 0.3297, 0.4873], ["Hf", 0.8828, 0.1717, 0.7086], ["Hf", 0.6541, 0.6191, 0.4868], ["O", 0.2403, 0.1902, 0.9383], ["O", 0.6787, 0.8181, 0.61], ["O", 0.6721, 0.931, 0.5222], ["O", 0.4205, 0.042, 0.959], ["O", 0.8749, 0.549, 0.5624], ["P", 0.9524, 0.528, 0.8467], ["O", 0.9439, 0.8682, 0.9968], ["P", 0.5236, 0.1838, 0.5794], ["O", 0.5064, 0.2122, 0.9547], ["O", 0.1806, 0.0771, 0.4312], ["O", 0.4316, 0.8858, 0.7835], ["O", 0.5502, 0.1442, 0.6123], ["O", 0.4144, 0.9585, 0.8403], ["P", 0.8381, 0.6486, 0.5472], ["O", 0.96, 0.7797, 0.4675], ["P", 0.1059, 0.6151, 0.9721], ["O", 0.0087, 0.2008, 0.6782], ["O", 0.6597, 0.1954, 0.8981], ["O", 0.2046, 0.0218, 0.9138], ["O", 0.3483, 0.971, 0.4214], ["O", 0.9598, 0.8349, 0.934], ["O", 0.0018, 0.8788, 0.7336], ["O", 0.4164, 0.416, 0.4935], ["O", 0.3523, 0.0183, 0.6127], ["O", 0.5076, 0.0998, 0.4768], ["Hf", 0.9923, 0.2812, 0.8888], ["O", 0.8443, 0.9234, 0.4866], ["O", 0.3018, 0.9024, 0.9725], ["O", 0.1031, 0.1122, 0.796], ["Hf", 0.3096, 0.9774, 0.8764], ["P", 0.5094, 0.5138, 0.9641], ["P", 0.9221, 0.2272, 0.475], ["P", 0.8326, 0.4747, 0.599], ["O", 0.8825, 0.2051, 0.4397], ["O", 0.7791, 0.566, 0.9537], ["O", 0.4328, 0.4451, 0.9846], ["O", 0.284, 0.4713, 0.8705], ["O", 0.1264, 0.3632, 0.8885], ["Hf", 0.8168, 0.8778, 0.5922], ["O", 0.7047, 0.993, 0.5992], ["O", 0.3235, 0.6927, 0.8777], ["P", 0.0527, 0.2213, 0.8085], ["P", 0.1505, 0.1059, 0.9321], ["O", 0.9152, 0.2511, 0.9421], ["P", 0.4074, 0.9141, 0.6213], ["O", 0.991, 0.7573, 0.8533], ["O", 0.1249, 0.6555, 0.4035], ["O", 0.2007, 0.5512, 0.9632], ["O", 0.6829, 0.3064, 0.5126], ["O", 0.4073, 0.2085, 0.8297], ["O", 0.0497, 0.2107, 0.8465], ["P", 0.2269, 0.3014, 0.9527], ["O", 0.6063, 0.7714, 0.4912], ["O", 0.1317, 0.7268, 0.9812], ["O", 0.1645, 0.9906, 0.5944], ["P", 0.9027, 0.8857, 0.4568], ["O", 0.9193, 0.6693, 0.5169], ["O", 0.7974, 0.6818, 0.4678], ["O", 0.9727, 0.278, 0.6174], ["O", 0.5777, 0.7588, 0.7728], ["O", 0.8302, 0.6909, 0.9093], ["O", 0.3279, 0.593, 0.7267], ["P", 0.406, 0.1634, 0.7922], ["P", 0.4961, 0.9553, 0.8118], ["O", 0.4569, 0.6137, 0.955], ["P", 0.4573, 0.5285, 0.5012], ["O", 0.2975, 0.0319, 0.4791], ["O", 0.7843, 0.3447, 0.5647], ["O", 0.5177, 0.9257, 0.6023], ["O", 0.3147, 0.9953, 0.5522], ["O", 0.6982, 0.321, 0.4511], ["P", 0.5278, 0.0975, 0.9585], ["Hf", 0.4063, 0.0528, 0.5171], ["O", 0.9384, 0.1965, 0.7966], ["O", 0.4345, 0.9307, 0.6594], ["O", 0.9881, 0.0712, 0.7287], ["O", 0.4774, 0.0684, 0.7934], ["O", 0.5007, 0.5695, 0.4677], ["O", 0.838, 0.5334, 0.8397], ["P", 0.2043, 0.0599, 0.806], ["O", 0.9084, 0.4094, 0.9127], ["O", 0.5966, 0.5484, 0.9885], ["P", 0.8584, 0.2474, 0.7715], ["O", 0.7303, 0.4751, 0.4861], ["P", 0.0552, 0.7067, 0.8265], ["P", 0.3982, 0.9209, 0.9525], ["O", 0.5521, 0.7829, 0.6762], ["O", 0.2286, 0.8557, 0.863], ["O", 0.9654, 0.5881, 0.4615], ["O", 0.0579, 0.7642, 0.7935]]}, "definitions": "The barrier for holes is the channel's valence edge less the insulator's, and that for electrons is the insulator's conduction edge less the channel's. By our own rule, the glass's valence edge passes over one filled level for every 20 anions, which in oxides usually puts it 0.2 to 0.7 eV under the highest, and with nitrogen can put it further. Its conduction edge passes over up to as many empty levels that are spread over fewer than ten atoms.", "notes_on_the_results": {"caveats": ["The channel has next to no gap in this calculation, and any that the real one has would lower the barrier for electrons."], "why_null": "Most of this design's stacks have no gap, so charge can cross their interfaces and pin the line-up. The mean barriers are left null, as are those of each stack with no gap."}, "run_times": ["r²SCAN and HSE06 on the channel's crystal in our DFT code (8 atoms): 59 s on 16 vCPUs (AMD EPYC).", "melt, quench and vibrations of the glass with PET-MAD, 6 runs (102 atoms): 901 to 1,815 s each on 4 vCPUs (AMD EPYC, Intel Xeon).", "r²SCAN relaxation of the glass in our DFT code, 6 runs (102 atoms): 179 to 1,545 s each on 16 vCPUs (AMD EPYC, Intel Xeon).", "levels of the glass in our DFT code, once with HSE06 and twice with dielectric-dependent PBE0, 6 runs (102 atoms): 426 to 597 s each on 16 vCPUs (Intel Xeon).", "melt and quench of the insulator on the channel with PET-MAD, 10 runs (287 atoms): 837 to 1,986 s each on 16 vCPUs (AMD EPYC, Intel Xeon).", "r²SCAN relaxation of the stack in our DFT code, 10 runs (287 atoms): 647 to 1,644 s each on 16 vCPUs (AMD EPYC, Intel Xeon)."]}